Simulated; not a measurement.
{"formula": "MgHfMoO6", "space_group": "P4_2nm", "property": "point defect", "of": {"defect": "O vacancy", "site": ["O", "4c", 0.2119, 0.2119, 0.1702]}, "method": {"name": "DD-RSH-CAM supercell at one k-point, with the atoms held where r²SCAN left them after a search in PBEsol, and corrected for its size", "program": "VASP 6.6.1, with our DFT code for the band gap and the permittivities, and pydefect 0.10.1 for the correction", "known_error": "Seven anion vacancies' levels were 0.2 eV from measured ones on average."}, "notes": ["The remaining notes are on the crystal's structure and ground state.", "The gap in r²SCAN is typically 20 to 30% too narrow, by our tests."], "caution": "Some of these results are doubtful; see the notes after them.", "structure": {"cell": {"a": 4.736, "c": 9.207}, "sites": [["Mg", "2a", 0, 0, 0], ["Hf", "2a", 0, 0, 0.3319], ["Mo", "2a", 0, 0, 0.6672], ["O", "4c", 0.1904, 0.1904, 0.5139], ["O", "4c", 0.1921, 0.1921, 0.8217], ["O", "4c", 0.2119, 0.2119, 0.1702]], "relaxed_in": "r²SCAN", "starting_structure": "a calculated one from the Alexandria database"}, "values": {"host_band_gap_eV": 3.86, "stable_charges": [2, 1, 0], "further_charges_may_be_stable": true, "transition_levels": [{"charges": "+2/+1", "above_valence_band_eV": 2.78, "below_conduction_band_eV": 1.08}, {"charges": "+1/0", "above_valence_band_eV": null, "below_conduction_band_eV": null}]}, "ground_state": {"method": "r²SCAN", "program": "our DFT code", "energy_above_hull_meV_per_atom": 98, "magnetic_order": "none"}, "notes_on_the_results": {"notes": ["Charges from +2 to 0 were calculated, in a supercell of 72 atoms whose images lie 9.5 Å apart. There, at one mean-value k-point, away from Γ, VASP relaxed seven defect structures with PBEsol, and then, with r²SCAN, the best at each charge that the defect held. A relaxation stops, often at its first step in the second functional, once it is predicted to gain under 4 meV more in the first or 8 meV in the second, and that gain is counted. One that runs out of steps may have up to 50 meV left. The size correction (after Kumagai and Oba) uses a static permittivity taken as 35 to 47 by axis. In our DFT code's perturbation theory with r²SCAN a polar vibration is too near zero in frequency to fix the permittivity, and that vibration is taken as real and very soft. Of three sites it is on the one that is lowest at a charge of +2, by 0.19 and 0.27 eV in PBEsol. Its other charges were started only there, and on another site its levels may differ.", "VASP then ran DD-RSH-CAM on two of the defect's structures and on the perfect cell, with the atoms held. Those are the states that were stable in r²SCAN or might become so, and the hybrid hasn't tested any other charge. The valence-band top is the perfect cell's highest level, moved by r²SCAN's step from its k-point to the true top, and the gap of 3.9 eV is DD-RSH-CAM's by our DFT code. These values leave out spin–orbit coupling, which hardly changes the ground state's gap. DD-RSH-CAM's share of exact exchange falls from 100% at short range to 19% at long range, which is the inverse of the crystal's electronic permittivity, and is half way between at 0.3 Å. Where a band edge is made of d levels whose shell isn't full, DD-RSH-CAM's gap can be far too wide: by 1 to 3 eV in the monoxides from MnO to NiO (Liu et al., 2020, J. Phys.: Condens. Matter 32, 015502). In our tests it is 0.7 eV too wide in TiO₂, whose shell is empty, and in LiCoO₂, whose cobalt has no moment, it is 6.5 eV where HSE06 gives 4.2.", "As the Fermi level rises through the gap, the defect's charge goes from +2 to +1, then 0. (+2/+1) lies 2.78 eV above the valence-band top and 1.08 eV below the conduction-band bottom. (+1/0) isn't settled: at a charge of 0, a further electron may well be held like the one before it, but this method can't show by how much. It isn't known whether the defect can turn negative.", "Counting from the valence-band top, the study from r²SCAN's energies, in HSE06's gap of 3.1 eV, has (+2/+1) at 2.20 eV; (+1/0) not settled. That puts (+2/+1) 0.88 eV below HSE06's conduction-band bottom. That study's energy at a charge of +1 isn't plain r²SCAN's, whose self-interaction tends to spread a carrier. The trapped electron's energy is taken from its orbital, as calculated in the same structure without that carrier.", "At a charge of +2, its nearest Mo (at first 1.93 Å away) moves about 0.35 Å outwards, its nearest Hf (at first 2.06 Å away) moves about 0.35 Å outwards, and its nearest Mg (at first 2.11 Å away) moves about 0.2 Å outwards. At a charge of +1, with one unpaired electron and 86% of the atoms' spin on one Mo, its nearest Mo (at first 1.93 Å away) moves about 0.4 Å outwards, its nearest Hf (at first 2.06 Å away) moves about 0.35 Å outwards, and its nearest Mg (at first 2.11 Å away) moves about 0.2 Å outwards.", "At a charge of +2, DD-RSH-CAM leaves a force of 0.8 eV/Å, net of any in the perfect cell, on an atom, so that state might gain up to some tenths of an eV by relaxing. With self-interaction taken out, the study in r²SCAN traps an electron 0.88 eV from the conduction-band bottom, at a charge of +1. Methods can differ by half an eV or more on such a carrier, even on one structure."]}, "run_times": {"this_property": ["Our DFT code, r²SCAN DFPT permittivity and Born charges with their ground state (18 atoms, 64 k-points, further k-points of its own for the field's response): 13 s on 16 vCPUs (AMD EPYC).", "Our DFT code, RPA@r²SCAN dielectric matrix at one q-point with its ground state (18 atoms, 4 k-points, 862 empty bands, 150 eV screening cutoff): 23 s on 16 vCPUs (Intel Xeon).", "Our DFT code, DD-RSH-CAM single point (18 atoms, 75 k-points): 92 s on 16 vCPUs (Intel Xeon).", "Our DFT code, DD-RSH-CAM's screened stand-in single point with band energies (18 atoms, 75 k-points, bands at 2 k-points): 2.2 min on 16 vCPUs (Intel Xeon).", "Our DFT code, r²SCAN single point (18 atoms, 75 k-points): 22 s on 4 vCPUs (Intel Xeon).", "Our DFT code, HSE06 single point with band energies (18 atoms, 75 k-points, bands at 2 k-points): 39 s on 16 vCPUs (AMD EPYC).", "Our DFT code, r²SCAN single point with band energies (18 atoms, 108 k-points, bands at 4 k-points): 36 s on 4 vCPUs (Intel Xeon).", "Our DFT code, r²SCAN DFPT Γ-point phonons, permittivity and Born charges with their ground state (18 atoms, 64 k-points, further k-points of its own for the field's response): 77 s on 16 vCPUs (Intel Xeon).", "Our DFT code, r²SCAN DFPT Γ-point phonons with their ground state (18 atoms, 294 k-points): 3.0 min on 16 vCPUs (AMD EPYC).", "pydefect, finite-size charge corrections, 11 runs: 1 to 3 s each on 4 vCPUs, summing to 24 s.", "Its runs, timed or not, include those on the perfect crystal, and the semilocal search for the defect's structures."]}}